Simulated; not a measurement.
{"formula": "AgAlO2", "space_group": "P6_3/mmc", "property": "core-level binding energy in X-ray photoemission", "of": {"line": "Al 2p3/2"}, "method": {"name": "HSE06 without the valence electrons' spin–orbit coupling, with a core electron taken out of one atom in a supercell of 72 atoms, and the valence electrons relaxed (ΔSCF)", "program": "dft", "known_error": "In our tests without moments, this calculation in HSE06 missed 25 measured lines of B to Ti by 0.45 eV on average, mostly on the low side."}, "notes": ["The hole leaves the supercell charged. The DFT code adds 0.39 eV for its periodic images, with the electrons' permittivity of 5.0 to 5.5 that it gives in r²SCAN.", "Counted from the valence band's top, an energy tells as much of that top as of the atom's charge, and a spectrum that is counted from the Fermi level would lie higher.", "The energies are the calculation's own, with no measured line to set their scale. In the supercell, the DFT code's search for a lower state of the electrons was off. Satellites, vibrations and surfaces are left out.", "The remaining notes are on the crystal's structure and ground state.", "r²SCAN puts Cu's and Ag's filled d levels too high, so such a compound's gap is typically 0.8 to 1.5 eV too narrow, and can close."], "values": {"binding_energy_from_the_valence_band_top_eV": 71.71, "counted_from": "the valence band's top"}, "structure": {"cell": {"a": 2.88, "c": 12.26}, "sites": [["Ag", "2c", "1/3", "2/3", 0.25], ["Al", "2a", 0, 0, 0], ["O", "4f", "1/3", "2/3", 0.0779]], "relaxed_in": "r²SCAN", "starting_structure": "a measured one from the Crystallography Open Database"}, "ground_state": {"method": "r²SCAN", "program": "dft", "energy_above_hull_meV_per_atom": 0, "magnetic_order": "none"}, "notes_on_the_results": {"notes": ["The same calculation in plain r²SCAN gives 73.98 eV. Part of that difference is the core's own, and alike in all of the element's crystals."]}, "run_times": {"this_property": ["HSE06 single point (8 atoms, 162 k-points): 18 s on 16 vCPUs (Intel Xeon).", "r²SCAN DFPT permittivity and Born charges with their ground state (8 atoms, 300 k-points, 400-point k-mesh for the field's response in a reduced basis): 31 s on 16 vCPUs (AMD EPYC).", "pydefect, image-charge correction: 2 s on 4 vCPUs (AMD EPYC).", "HSE06 ΔSCF core-level binding energy from a ground state and a spin-polarised core-hole run (72 atoms, 18 k-points): 7.7 min on 32 vCPUs (AMD EPYC).", "r²SCAN single point (8 atoms, 162 k-points): 3 s on 4 vCPUs (Intel Xeon).", "r²SCAN ΔSCF core-level binding energy from a ground state and a spin-polarised core-hole run (72 atoms, 18 k-points): 49 s on 16 vCPUs (Intel Xeon).", "Together these used 4.5 vCPU-hours."]}}